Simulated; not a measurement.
{"film": "Mo", "face": "Mo(110)", "precursor": "Mo(CH2CHCHCH2)3", "co_reactants": ["NH3"], "about": "A calculated cycle of thermal atomic layer deposition (ALD), in growth on one face of the film itself, so it says nothing of nucleation on another material. Its values are calculated, and use a measurement only where they say so. The precursor and the process may never have been tried, and volatility wasn't calculated. * marks an adsorbed species, (g) a gas and (s) a solid. Formulas show which atoms are joined, and no multiple bonds.", "caveat": "In rev-vdW-DF2's tests of this slab with Cl, CO and an adatom, a finer k-mesh than the energies' moved an energy of adsorption by up to 0.03 eV (1.5%), a wider cell (where the site was the same) by 0.02 eV (0.8%), and more held layers by 0.02 eV (0.9%), where the percentages are of those energies' mean size.", "series": ["Thermal ALD on Mo(110) with NH3, in which the metal's precursor changes", "Thermal ALD on Mo(110) from Mo(CH2CHCHCH2)3, in which the co-reactant changes", "Thermal ALD from Mo(CH2CHCHCH2)3 and NH3, in which the film or its face changes"], "conditions": "Mo(CH2CHCHCH2)3 at 10 Pa for 2 s, then NH3 at 100 Pa for 10 s, each followed by 5 s in vacuum.", "method": {"slab": "The slab was cut from the crystal at rev-vdW-DF2's lattice (a = 3.149 Å), and is 6.7 Å thick, with its lowest 50% of atoms held.", "dft": "Plane-wave PAW DFT in our DFT code. Each adsorbed fragment and each step was calculated alone on a slab about 11 to 14 Å wide. Learned potentials proposed poses and paths, and rev-vdW-DF2 gave the structures and the adsorbates' harmonic vibrations. r²SCAN+rVV10, optB88-vdW and RPBE are single points on those. optB88-vdW is close kin to rev-vdW-DF2, so their agreement shows little. RPBE has no dispersion, and can leave a molecule unbound on those structures, which acts as a false barrier to its landing, so its kinetics means little for bulky precursors.", "network": "The steps were listed by rule: the loss of each ligand, the scissions of small fragments, chosen transfers of H and of ligands, and the ways to volatile products. A step outside that list may be faster. A metal complex or silane that any of our cycles doses is taken only in the pose in which it lands, even where a step makes it on the face. Some have a form that is lower by 0.2 to about 2 eV, so such a step can be far too slow. A larger ligand breaks down only by the one or two routes that a rough search with the learned potential PET-MAD found easiest, and takes H in one order. That choice matters: for one Ru precursor, adding other cycles' carbon fragments cut the growth 7 to 600 times, and the precursor's own deposition thousands of times.", "rates": "Harmonic transition-state theory, on the adsorbates' own modes less a saddle's lowest, with those under 50 cm⁻¹ raised to that, and ideal gases with their full entropy. There's no tunnelling, and equivalent paths count once. Diffusion and a molecule's landing in its adsorbed state are assumed to have no barrier. An atom joins or leaves a solid, with no barrier, as a bare adatom. On a flat face a lone one usually lies well above the solid, so the last ligand may leave more easily at a real step or island. A metal atom can also do so with one of the face's O, as at a kink, and in a further run with one halogen. Either can give etching, which may or may not be real. Where DFT's layers of a compound film's own elements, or of Al or Zn, gather into islands, atoms also pass straight between those and the solids, which can speed etching as well as growth, though a step's values are a lone adatom's. Other atoms first have to leave theirs.", "simulation": "Our own mean-field rate equations, with 15 sites a nm² and nothing fitted to measurements, ran from the clean face for up to 100 cycles. Residues can go on building up for thousands, so even a growth that isn't marked as still changing may later fall, or stop. By-products never return, one with a metal, Si or B but no C or H leaves no faster than its vapour pressure in that functional allows (where it isn't also a reactant, and the calculated solids and 100 Pa of O2 can make it up; RPBE's is often many powers of ten above the others', and can give false etching), and the face keeps its structure. In a cycle, residues stay on top and block the face, and a solid that their chemical potentials favour is only noted. The precursor was also run by itself, on the steps that all its cycles on this face share, and once more with its metal's carbides, nitrides, oxides and phosphides free to grow and one atomic layer of the film within reach. Any carbon of its own can also become graphite, with no barrier, in a third such run, and in no other. In those three its own O, and its N except on a nitride, are crowded as its other fragments are. No other solid has a surface of its own, so the model can miss the growth of an oxide that ends a real window. The cycles ended sooner only where they repeated exactly, or were very slow to integrate. Any others are marked as still changing if their deposit varied by over 5% plus 0.005 atoms a nm² in the last 30, unless they swing. A swing's mean can depend on the time steps. Bare foreign adatoms that are under 1e-20 a site name no solid, unless the face also holds islands of them, or bare carbon chains.", "crowding": "A fragment's binding weakens as in DFT's layers of it, or of one with the same two or more atoms other than H, and steeply beyond the densest, which a small cell can make too sharp for a large ligand. Any other, and NH3, is raised by the layer's spreading pressure times its van der Waals footprint, and if it's volatile by at most its binding. Any attraction in DFT's layers is left out, unless single atoms gather into islands. A gas with a calculated vapour pressure counts as volatile above 1e-4 Pa, a sharp switch that can itself start or stop the growth. Only this cycle's own layers lend their curves, so another cycle on this face may crowd the same fragment differently. A molecule that may lie on top of the layer takes almost no room, so one that evaporates slowly can pile up past a layer. A metal complex's saddle is raised as its reactants are, and any other by the mean of its two sides. There are no hydrogen bonds between unlike species, so NH3 and H2O are hindered too much. In 5678 of our rev-vdW-DF2 calculations of a fragment or a saddle in a layer of another, made after this rule was chosen, the mean rise was 0.52 eV, and 0.80 eV by this rule, whose mean error was 0.50 eV (77% of the rises' mean size). 40% of those layers were of O, CO, Cl or F, and 75% on pure metals. A full layer can jam, since a step's products need their whole size in it, which can give a false lack of growth. Growth can be very sensitive to those sizes: making one residue 7% smaller cut one cycle's a hundredfold, and giving fragments that differ only in H their own sizes, in place of one, moved some onsets by over 200 K, in several functionals alike. The model also assumes that H crowds only H, that bare metal atoms crowd only each other, that a co-reactant's own O, N, halogen, Si, B, Al or Zn species crowd only each other (but for O beside a halide or oxide precursor), and that all the rest crowd each other. In DFT's layers those groups do crowd each other. The assumption stands in for a real layer's defects and for reactions on top of it, so the groups' amounts can add up to more than a real face holds. One further run has a single group. Where a layer was calculated in two cells, and its lone fragment binds more strongly in the wider one than in the narrower, that gain is left out, as is any smaller repulsion."}, "checks_against_measurements": ["This model missed our pass mark against published processes (70% of each outcome right, and temperatures within 50 K, better than guessing their median and 75% in order). So did an earlier version, whose cases guided its changes. It ran at its own doses, on flat faces, and is fitted to no case, but wasn't built blind to any. Growth counted, self-limited or not, at any temperature that the paper tried, unless one foreign solid stayed favoured. The figures are rev-vdW-DF2's. Its new cases are too few for a pass. Of 6 processes that grew the metal, it grew it in 3, but all of those are just old cases with one more dose. In 6 that grew an oxide or a nitride, it grew no metal, but nothing else either. For 7 precursors, its temperatures of decomposition were a mean 219 K from the published ones (42% of the absolute temperature; +162 K with its sign), or 120 K (23%; +40 K) if their carbon can become graphite, against 85 K for guessing their median. Many of the published ones are only upper bounds, and one is disputed. On the old cases, which are no test of the changes, it grew the metal in 19 of the 24 that did (RPBE in 4, and rev-vdW-DF2 in 2 if every adsorbate crowds every other), and wrongly in 3 of the 11 that didn't. It was off by 78 K (16%; +58 K) in 18 lowest reported temperatures of growth, against 47 K for guessing, and by 267 K (50%; +255 K) in 8 of decomposition, or 126 K (24%; +37 K) with graphite, against 86 K. Temperatures outside 50 to 650 °C count as those ends, and without graphite 9 of the 15 precursors didn't decompose below 650 °C. Most of the processes that grew the metal burn the ligands of Ru, Rh or Ir, and none confirms the model's growth from a chloride, or of a silicide or an aluminide.", "Against the tabulated enthalpies of 26 whole reactions of 12 precursors (halides, carbonyls and RuO₄), for each molecule of precursor, the mean absolute error was 1.57 eV (47% of the mean size) in rev-vdW-DF2, 1.59 (47%) in r²SCAN+rVV10, 1.94 (57%) in optB88-vdW and 1.76 (52%) in RPBE. Every one was too far uphill in every method, so the methods' spread doesn't show this error. VASP repeated three of them in all but RPBE, and was a further 0.05 to 0.36 eV uphill (2% to 13% of the error). In rev-vdW-DF2, 93 differences between them of over 0.3 eV (5.1 on average) were 15% off, and 95% had the right sign. So rev-vdW-DF2 missed our pass mark (0.5 eV and 15%). For 3 that burn two precursors' ligands, the mean absolute error was 5.53 eV (8.9% of the mean size) in rev-vdW-DF2, 4.46 (7.1%) in r²SCAN+rVV10, 5.67 (9.1%) in optB88-vdW and 4.88 (7.8%) in RPBE. So rev-vdW-DF2 missed our pass mark (the same).", "Against 15 barriers of small molecules on Ru, Rh, Ir and NiAl, derived from measurements (three are those of functionals that match molecular beams, one of them RPBE), the mean absolute error was 0.41 eV (46% of the mean size) in rev-vdW-DF2, 0.50 (55%) in r²SCAN+rVV10, 0.35 (39%) in optB88-vdW and 0.16 (18%) in RPBE. On average rev-vdW-DF2 put the 7 from the gas 0.56 eV (77%) too low, the 5 splittings on the surface 0.29 eV (31%) too low and the 3 recombinations 0.28 eV (22%) too high. In rev-vdW-DF2, 29 differences between them of over 0.2 eV (0.87 on average) were 58% off, and 86% had the right sign. So rev-vdW-DF2 missed our pass mark (0.2 eV and 25%, with differences under 50% off and 85% right in sign). RPBE met it. Trends between faces are barely tested. No measured case had a halogen, a precursor or a large ligand, or was on Mo or a silicide.", "Against 9 binding energies of H, O and small molecules on Ru, Rh and Ir, derived from measurements, the mean absolute error was 0.33 eV (29% of the mean size) in rev-vdW-DF2, 0.49 (43%) in r²SCAN+rVV10, 0.33 (29%) in optB88-vdW and 0.29 (25%) in RPBE. In rev-vdW-DF2, all of them were too strong. RPBE's error is mostly that of NH₃ and two alkanes, which it binds too weakly or not at all. In rev-vdW-DF2, 7 differences between them of over 0.2 eV (0.61 on average) were 25% off, and 100% had the right sign. So rev-vdW-DF2 missed our pass mark (0.2 eV and 25%, with differences under 50% off and 85% right in sign). Trends between faces are barely tested. No measured case had a halogen, a precursor or a large ligand, or was on Mo or a compound."], "this_network": {"fragments": 44, "steps": {"with a saddle": 62, "with an estimated top": 2}, "layers": 12}, "how_steps_are_given": "Each functional's list is the reaction energy and the barrier (electronic, in eV), and log10 of the rate constant per second at 200, 300 and 400 °C. All are for the bare face, and count from reactants that lie apart, so crowding changes them. A rate is the constant times each reactant's coverage, and a landing's is for one site at its dose's pressure. The bonds and the prefactor are rev-vdW-DF2's, and the prefactor goes with the electronic barrier at 300 °C. The lists of fastest steps rank only scissions, chosen transfers and desorption, and not additions or most other reverse steps, which may be faster.", "cycle": {"simulation": "rev-vdW-DF2's at 650 °C", "outcome": "self-limited growth, with solid MoC favoured", "its last cycle's balance for each Mo atom, to two figures, without traces but with side reactions, which an endless supply of gas can make huge": "Mo(CH2CHCHCH2)3(g) + 3000 NH3(g) → Mo(s) + 0.44 CH2CHCHCH2(g) + 10 HCN(g) + 4500 H2(g) + 1500 N2(g)", "route": "One closed route along that cycle's net flows, for one unit of Mo. Others run beside it, so its net reaction needn't be the balance.", "net": {"reaction": "Mo(CH2CHCHCH2)3(g) + 12 NH3(g) → Mo(s) + 12 HCN(g) + 21 H2(g)", "electronic energy, and free energy at 200, 300 and 400 °C with each gas at 1 bar, in eV": {"rev-vdW-DF2": [24.61, 6.98, 4.29, 1.56], "r²SCAN+rVV10": [27.55, 9.93, 7.24, 4.5], "optB88-vdW": [23.38, 5.76, 3.07, 0.33], "RPBE": [22.52, 4.9, 2.21, -0.53]}, "agreement": "The functionals agree on the sign at 300 °C, where they differ by up to 5.03 eV, or 120% of its mean size.", "by_other_methods": {"about": "Enthalpy at 298 K, partly from measurement. The gases and the solid's free atoms are in each method, in Gaussians, with rev-vdW-DF2's vibrations. The atoms condense by their elements' measured enthalpies of sublimation (CRC Handbook, 2000), and a compound forms from its elements in rev-vdW-DF2. It has no spin–orbit coupling, whose lowering of a heavy atom would put deposition further downhill. No rate or simulation uses it. Against the tabulated enthalpies of 12 reductions of gaseous halides and oxides by H₂, the mean absolute error was 0.46 eV (20% of the mean size) in ωB97M-V, 0.55 (23%) in ωB97M(2) and 0.35 (15%) in CCSD(T). So ωB97M-V missed our pass mark (0.5 eV and 15%). On the 26 reactions by which the slabs' methods were checked, the mean absolute error was 0.72 eV (21% of the mean size) in ωB97M-V, 0.85 (25%) in ωB97M(2) and 0.32 (9.4%) in CCSD(T). On the 3 that burn ligands, the mean absolute error was 1.68 eV (2.7% of the mean size) in ωB97M-V, 1.68 (2.7%) in ωB97M(2) and 0.32 (2.1%) in CCSD(T) (on the 1 that gave a value). No scored case had Rh or Ir.", "enthalpy_at_25_°C_eV": {"CCSD(T)": 18.37, "ωB97M-V": 19.52, "ωB97M(2)": 19.28}}}, "doses": [{"dose": "Mo(CH2CHCHCH2)3", "sum": "Mo(CH2CHCHCH2)3(g) → Mo(s) + 9 H2(g) + 6 C2*", "steps": [{"step": "Mo(CH2CHCHCH2)3(g) → Mo(CH2CHCHCH2)3*", "rev-vdW-DF2": [-6.94, 0.0, 3.7, 3.7, 3.6], "r²SCAN+rVV10": [-7.72, 0.0, 3.7, 3.7, 3.6], "optB88-vdW": [-6.38, 0.0, 3.7, 3.7, 3.6], "RPBE": [-3.65, 0.0, 3.7, 3.7, 3.6]}, {"step": "Mo(CH2CHCHCH2)3* → Mo(CH2CHCHCH2)2(CH2CHCCH2)* + H*", "rev-vdW-DF2": [-0.38, 0.52, 9.1, 9.9, 10.4], "r²SCAN+rVV10": [-0.42, 0.56, 8.7, 9.5, 10.1], "optB88-vdW": [-0.37, 0.55, 8.8, 9.6, 10.2], "RPBE": [-0.36, 0.55, 8.7, 9.6, 10.2], "bonds_at_the_saddle": "C–H 1.65 Å", "log10_prefactor": 14.4}, {"step": "Mo(CH2CHCHCH2)2(CH2CHCCH2)* → Mo(CH2CHCHCH2)2* + CH2CHCCH2*", "rev-vdW-DF2": [-0.36, 0.3, 10.4, 10.9, 11.2], "r²SCAN+rVV10": [-0.39, 0.3, 10.4, 10.9, 11.2], "optB88-vdW": [-0.43, 0.33, 10.1, 10.6, 11.0], "RPBE": [-0.52, 0.31, 10.3, 10.8, 11.1], "bonds_at_the_saddle": "Mo–C 3.28 Å", "log10_prefactor": 13.5}, {"step": "Mo(CH2CHCHCH2)2* → Mo(CH2CHCHCH2)(CH2CHCCH2)* + H*", "rev-vdW-DF2": [-0.32, 0.59, 8.1, 9.0, 9.6], "r²SCAN+rVV10": [-0.41, 0.62, 7.7, 8.7, 9.4], "optB88-vdW": [-0.28, 0.63, 7.7, 8.6, 9.3], "RPBE": [-0.23, 0.64, 7.5, 8.5, 9.2], "bonds_at_the_saddle": "C–H 1.67 Å", "log10_prefactor": 14.1}, {"step": "Mo(CH2CHCHCH2)(CH2CHCCH2)* → Mo(CH2CHCHCH2)* + CH2CHCCH2*", "rev-vdW-DF2": [-0.36, 0.72, 5.9, 7.2, 8.2], "r²SCAN+rVV10": [-0.39, 0.86, 4.4, 6.0, 7.2], "optB88-vdW": [-0.34, 0.63, 6.8, 8.0, 8.9], "RPBE": [-0.48, 0.67, 6.5, 7.7, 8.6], "bonds_at_the_saddle": "Mo–C 2.54 Å", "log10_prefactor": 13.6}, {"step": "Mo(CH2CHCHCH2)* → Mo(CH2CHCCH2)* + H*", "rev-vdW-DF2": [-0.16, 0.9, 5.3, 6.8, 7.8], "r²SCAN+rVV10": [-0.2, 0.96, 4.7, 6.3, 7.4], "optB88-vdW": [-0.14, 0.92, 5.1, 6.7, 7.7], "RPBE": [-0.09, 0.88, 5.5, 7.0, 8.0], "bonds_at_the_saddle": "C–H 1.66 Å", "log10_prefactor": 14.7}, {"step": "Mo(CH2CHCCH2)* → Mo* + CH2CHCCH2*", "rev-vdW-DF2": [-0.35, 0.26, 9.5, 10.0, 10.3], "r²SCAN+rVV10": [-0.37, 0.26, 9.5, 10.0, 10.3], "optB88-vdW": [-0.37, 0.22, 9.9, 10.3, 10.6], "RPBE": [-0.44, 0.19, 10.3, 10.6, 10.9], "bonds_at_the_saddle": "Mo–C 3.82 Å", "log10_prefactor": 12.3}, {"step": "CH2CHCCH2* → CH2CHCCH* + H*", "times": "3", "rev-vdW-DF2": [-0.73, 0.28, 11.3, 11.6, 11.9], "r²SCAN+rVV10": [-0.81, 0.28, 11.3, 11.6, 11.9], "optB88-vdW": [-0.67, 0.34, 10.6, 11.1, 11.5], "RPBE": [-0.69, 0.31, 11.0, 11.4, 11.7], "bonds_at_the_saddle": "C–H 1.49 Å", "log10_prefactor": 14.1}, {"step": "CH2CHCCH* → CHCHCCH* + H*", "times": "3", "rev-vdW-DF2": [-0.33, 0.51, 9.1, 9.9, 10.4], "r²SCAN+rVV10": [-0.38, 0.54, 8.8, 9.6, 10.2], "optB88-vdW": [-0.33, 0.54, 8.7, 9.5, 10.1], "RPBE": [-0.28, 0.55, 8.7, 9.5, 10.1], "bonds_at_the_saddle": "C–H 1.61 Å", "log10_prefactor": 14.3}, {"step": "CHCHCCH* → C2H2* + CHC*", "times": "3", "rev-vdW-DF2": [-0.95, 0.41, 8.9, 9.6, 10.1], "r²SCAN+rVV10": [-1.09, 0.4, 9.0, 9.7, 10.2], "optB88-vdW": [-0.95, 0.46, 8.4, 9.2, 9.8], "RPBE": [-0.97, 0.46, 8.4, 9.2, 9.8], "bonds_at_the_saddle": "C–C 1.85 Å", "log10_prefactor": 13.2}, {"step": "C2H2* → CHC* + H*", "times": "3", "rev-vdW-DF2": [-0.03, 1.07, 3.5, 5.3, 6.5], "r²SCAN+rVV10": [-0.08, 1.12, 3.0, 4.8, 6.1], "optB88-vdW": [-0.01, 1.1, 3.2, 5.0, 6.3], "RPBE": [0.01, 1.12, 3.0, 4.9, 6.2], "bonds_at_the_saddle": "C–H 1.69 Å", "log10_prefactor": 14.7}, {"step": "CHC* → C2* + H*", "times": "6", "rev-vdW-DF2": [-0.15, 1.0, 3.8, 5.5, 6.6], "r²SCAN+rVV10": [-0.21, 1.02, 3.6, 5.3, 6.5], "optB88-vdW": [-0.14, 1.05, 3.3, 5.1, 6.3], "RPBE": [-0.1, 1.05, 3.3, 5.0, 6.3], "bonds_at_the_saddle": "C–H 1.39 Å", "log10_prefactor": 14.3}, {"step": "2 H* → H2*, with no saddle by assumption", "times": "9", "note": "Many starts of H2* fell apart as they relaxed on the learned potential PET-MAD, so the simulation lets it split and rejoin with no saddle, beside any path that has one. DFT didn't test that.", "reaction_energy_eV": {"rev-vdW-DF2": 1.01, "r²SCAN+rVV10": 1.13, "optB88-vdW": 0.99, "RPBE": 0.95}}, {"step": "H2* → H2(g)", "times": "9", "rev-vdW-DF2": [0.4, 0.4, 10.5, 11.1, 11.6], "r²SCAN+rVV10": [0.49, 0.49, 9.5, 10.3, 10.9], "optB88-vdW": [0.35, 0.35, 11.0, 11.6, 11.9], "RPBE": [0.21, 0.21, 12.6, 12.8, 13.0], "log10_prefactor": 14.7}, {"step": "Mo* → Mo(s)", "reaction_energy_eV": {"rev-vdW-DF2": -1.12, "r²SCAN+rVV10": -1.18, "optB88-vdW": -1.03, "RPBE": -0.99}}]}, {"dose": "NH3", "sum": "12 NH3(g) + 6 C2* → 12 HCN(g) + 12 H2(g)", "steps": [{"step": "NH3(g) → NH3*", "times": "12", "rev-vdW-DF2": [-1.12, 0.0, 5.3, 5.2, 5.2], "r²SCAN+rVV10": [-1.21, 0.0, 5.3, 5.2, 5.2], "optB88-vdW": [-1.12, 0.0, 5.3, 5.2, 5.2], "RPBE": [-0.67, 0.0, 5.3, 5.2, 5.2]}, {"step": "C2* → 2 C*", "times": "6", "rev-vdW-DF2": [0.13, 1.78, -5.2, -2.0, 0.3], "r²SCAN+rVV10": [0.1, 1.82, -5.6, -2.3, 0.1], "optB88-vdW": [0.21, 1.78, -5.1, -1.9, 0.4], "RPBE": [0.35, 1.74, -4.7, -1.5, 0.7], "bonds_at_the_saddle": "C–C 2.06 Å", "log10_prefactor": 13.7}, {"step": "NH3* → NH2* + H*", "times": "12", "rev-vdW-DF2": [-0.83, 0.76, 5.8, 6.9, 7.7], "r²SCAN+rVV10": [-0.9, 0.78, 5.7, 6.8, 7.6], "optB88-vdW": [-0.82, 0.82, 5.2, 6.4, 7.3], "RPBE": [-0.65, 0.92, 4.1, 5.5, 6.5], "bonds_at_the_saddle": "N–H 1.33 Å", "log10_prefactor": 13.6}, {"step": "NH2* → NH* + H*", "times": "12", "rev-vdW-DF2": [-0.92, 0.52, 9.3, 10.0, 10.5], "r²SCAN+rVV10": [-1.03, 0.5, 9.5, 10.1, 10.6], "optB88-vdW": [-0.89, 0.59, 8.5, 9.3, 9.9], "RPBE": [-0.81, 0.62, 8.2, 9.1, 9.7], "bonds_at_the_saddle": "N–H 1.27 Å", "log10_prefactor": 14.5}, {"step": "NH* → H* + N*", "times": "12", "rev-vdW-DF2": [-0.2, 1.16, 2.6, 4.5, 5.9], "r²SCAN+rVV10": [-0.25, 1.21, 2.1, 4.1, 5.5], "optB88-vdW": [-0.2, 1.22, 2.0, 4.0, 5.4], "RPBE": [-0.2, 1.19, 2.4, 4.3, 5.7], "bonds_at_the_saddle": "N–H 1.30 Å", "log10_prefactor": 14.8}, {"step": "C* + N* → CN*", "times": "12", "rev-vdW-DF2": [0.51, 1.96, -7.7, -4.1, -1.5], "r²SCAN+rVV10": [0.58, 2.09, -9.1, -5.2, -2.5], "optB88-vdW": [0.52, 1.95, -7.5, -4.0, -1.4], "RPBE": [0.43, 1.84, -6.4, -3.0, -0.6], "bonds_at_the_saddle": "C–N 1.88 Å", "log10_prefactor": 13.2}, {"step": "CN* + H* → HCN*", "times": "12", "rev-vdW-DF2": [0.12, 1.24, 0.5, 2.8, 4.4], "r²SCAN+rVV10": [0.18, 1.32, -0.4, 2.1, 3.8], "optB88-vdW": [0.11, 1.25, 0.4, 2.7, 4.3], "RPBE": [0.08, 1.24, 0.5, 2.8, 4.4], "bonds_at_the_saddle": "C–H 1.65 Å", "log10_prefactor": 13.7}, {"step": "HCN* → HCN(g)", "times": "12", "rev-vdW-DF2": [3.36, 3.36, -18.3, -12.1, -7.8], "r²SCAN+rVV10": [3.65, 3.65, -21.4, -14.7, -10.0], "optB88-vdW": [3.23, 3.23, -16.9, -11.0, -6.8], "RPBE": [2.58, 2.58, -9.9, -5.2, -1.9], "log10_prefactor": 17.4}, {"step": "2 H* → H2*, with no saddle by assumption", "times": "12", "values": "as above"}, {"step": "H2* → H2(g)", "times": "12", "values": "as above"}]}]}, "competing_reactions": {"fastest_steps_of_each_reactant_and_ligand": {"Mo(CH2CHCHCH2)3*": [{"step": "Mo(CH2CHCHCH2)3* → Mo(CH2CHCHCH2)2(CH2CHCCH2)* + H*", "values": "as above"}, {"step": "Mo(CH2CHCHCH2)3* → Mo(CH2CHCHCH2)2* + CH2CHCHCH2*", "rev-vdW-DF2": [-0.17, 0.88, 4.5, 6.1, 7.3], "r²SCAN+rVV10": [-0.2, 0.94, 3.8, 5.6, 6.8], "optB88-vdW": [-0.26, 0.84, 4.9, 6.5, 7.6], "RPBE": [-0.35, 0.78, 5.6, 7.0, 8.0], "bonds_at_the_saddle": "Mo–C 3.18 Å", "log10_prefactor": 13.9}, {"step": "Mo(CH2CHCHCH2)3* → Mo(CH2CHCHCH2)3(g)", "rev-vdW-DF2": [6.94, 6.94, -58.4, -44.8, -35.3], "r²SCAN+rVV10": [7.72, 7.72, -66.8, -51.7, -41.1], "optB88-vdW": [6.38, 6.38, -52.4, -39.8, -31.0], "RPBE": [3.65, 3.65, -23.3, -15.8, -10.6], "log10_prefactor": 16.2}], "NH3*": [{"step": "NH3* + N* → NH2* + NH*", "rev-vdW-DF2": [-0.63, 0.58, 7.3, 8.1, 8.7], "r²SCAN+rVV10": [-0.65, 0.62, 7.0, 7.8, 8.4], "optB88-vdW": [-0.62, 0.6, 7.1, 7.9, 8.5], "RPBE": [-0.45, 0.7, 6.1, 7.1, 7.8], "bonds_at_the_saddle": "N–H 1.22 Å, N–H 1.45 Å", "log10_prefactor": 13.2}, {"step": "NH3* → NH2* + H*", "values": "as above"}, {"step": "NH3* → NH3(g)", "rev-vdW-DF2": [1.12, 1.12, 4.3, 6.2, 7.5], "r²SCAN+rVV10": [1.21, 1.21, 3.3, 5.4, 6.8], "optB88-vdW": [1.12, 1.12, 4.3, 6.2, 7.4], "RPBE": [0.67, 0.67, 9.1, 10.2, 10.8], "log10_prefactor": 16.0}], "CH2CHCHCH2*": [{"step": "CH2CHCHCH2* → CH2CHCCH2* + H*", "rev-vdW-DF2": [-0.56, 0.35, 10.6, 11.1, 11.4], "r²SCAN+rVV10": [-0.62, 0.37, 10.4, 10.9, 11.3], "optB88-vdW": [-0.55, 0.38, 10.3, 10.8, 11.2], "RPBE": [-0.54, 0.38, 10.3, 10.8, 11.2], "bonds_at_the_saddle": "C–H 1.64 Å", "log10_prefactor": 14.2}, {"step": "CH2CHCHCH2* → CH2CHCHCH2(g)", "rev-vdW-DF2": [2.9, 2.9, -13.1, -7.6, -3.7], "r²SCAN+rVV10": [3.27, 3.27, -17.0, -10.8, -6.5], "optB88-vdW": [2.67, 2.67, -10.7, -5.6, -2.0], "RPBE": [1.49, 1.49, 1.9, 4.8, 6.8], "log10_prefactor": 17.9}]}, "the_precursor_alone": {"about": "One dose and purge of the precursor on the clean face at 400 °C, in rev-vdW-DF2's simulation.", "gases_given_off_less_taken_up_per_nm2": {"H2(g)": 11, "Mo(CH2CHCHCH2)3(g)": -1.2, "CH2CHCHCH2(g)": 0.034}, "left_on_each_nm2": {"C2*": 6.7, "C*": 0.86}, "one_of_its_routes": "Mo(CH2CHCHCH2)3(g) → Mo(s) + 9 H2(g) + 6 C2*", "steps": [{"step": "Mo(CH2CHCHCH2)3(g) → Mo(CH2CHCHCH2)3*", "values": "as above"}, {"step": "Mo(CH2CHCHCH2)3* → Mo(CH2CHCHCH2)2(CH2CHCCH2)* + H*", "values": "as above"}, {"step": "Mo(CH2CHCHCH2)2(CH2CHCCH2)* → Mo(CH2CHCHCH2)2* + CH2CHCCH2*", "values": "as above"}, {"step": "Mo(CH2CHCHCH2)2* → Mo(CH2CHCHCH2)(CH2CHCCH2)* + H*", "values": "as above"}, {"step": "Mo(CH2CHCHCH2)(CH2CHCCH2)* → Mo(CH2CHCHCH2)* + CH2CHCCH2*", "values": "as above"}, {"step": "Mo(CH2CHCHCH2)* → Mo* + CH2CHCHCH2*", "rev-vdW-DF2": [0.05, 0.66, 5.9, 7.2, 8.2], "r²SCAN+rVV10": [0.04, 0.72, 5.4, 6.8, 7.8], "optB88-vdW": [0.04, 0.56, 7.0, 8.1, 8.9], "RPBE": [0.0, 0.56, 7.0, 8.2, 9.0], "bonds_at_the_saddle": "Mo–C 2.94 Å", "log10_prefactor": 13.1}, {"step": "CH2CHCHCH2* → CH2CHCCH2* + H*", "values": "as above"}, {"step": "CH2CHCCH2* → CH2CHCCH* + H*", "times": "3", "values": "as above"}, {"step": "CH2CHCCH* → CHCHCCH* + H*", "times": "3", "values": "as above"}, {"step": "CHCHCCH* → C2H2* + CHC*", "times": "3", "values": "as above"}, {"step": "C2H2* → CHC* + H*", "times": "3", "values": "as above"}, {"step": "CHC* → C2* + H*", "times": "6", "values": "as above"}, {"step": "2 H* → H2*, with no saddle by assumption", "times": "9", "values": "as above"}, {"step": "H2* → H2(g)", "times": "9", "values": "as above"}, {"step": "Mo* → Mo(s)", "values": "as above"}]}, "by_thermodynamics": {"about": "Each reactant's most favourable overall reaction by itself or with the film, whatever its rate, among the calculated solids and this network's gases, by rev-vdW-DF2's free energy at 300 °C.", "Mo(CH2CHCHCH2)3": {"reaction": "23 Mo(s) + Mo(CH2CHCHCH2)3(g) → 12 Mo2C(s) + 9 H2(g)", "electronic energy, and free energy at 200, 300 and 400 °C with each gas at 1 bar, in eV": {"rev-vdW-DF2": [-8.27, -14.92, -15.85, -16.83], "r²SCAN+rVV10": [-6.87, -13.52, -14.46, -15.43], "optB88-vdW": [-7.61, -14.26, -15.19, -16.16], "RPBE": [-5.24, -11.89, -12.82, -13.8]}, "agreement": "The functionals agree on the sign at 300 °C, where they differ by up to 3.03 eV, or 21% of its mean size."}, "NH3": {"reaction": "2 Mo(s) + NH3(g) → Mo2N(s) + 3/2 H2(g)", "electronic energy, and free energy at 200, 300 and 400 °C with each gas at 1 bar, in eV": {"rev-vdW-DF2": [-0.29, -0.78, -0.82, -0.86], "r²SCAN+rVV10": [-0.12, -0.61, -0.64, -0.69], "optB88-vdW": [-0.35, -0.84, -0.88, -0.92], "RPBE": [0.37, -0.12, -0.16, -0.2]}, "agreement": "The functionals agree on the sign at 300 °C, where they differ by up to 0.72 eV, or 115% of its mean size."}}, "decomposition_in_the_gas": {"method": "Single points in Gaussian bases in our DFT code, on PBE0-D3(BJ) structures, for the single steps that a search with the learned potential OrbMol-v2 found likeliest. Saddles have transition-state theory's rates, and bonds that break without one a ceiling, from rejoining at every collision. The rates are for 10 Pa of the vapour in 100 Pa of N2, and are forward ones alone, so less is lost where the products rejoin. Surfaces, chains and routes of several steps aren't counted, and can be far faster. Against 5 measured rates of silanes' and aluminium alkyls' eliminations at high pressure, the rates were off by a mean factor of 18.1 in ωB97M-V, 19.8 in PBE0-D3(BJ) and 86.0 in r²SCAN-D4. As free-energy barriers, in ωB97M-V, 8 differences between them of over 0.2 eV (0.68 on average) were 29% off, and 100% had the right sign. So ωB97M-V missed our pass mark (tenfold, with differences under 50% off and 85% right in sign). No transition metal's rate was checked, nor the slowing at low pressure. These rates aren't in the simulation.", "Mo(CH2CHCHCH2)3": {"fastest_at_400_°C": "Mo(CH2CHCHCH2)3 → Mo(CH2CHCHCH2)2 + CH2CHCHCH2", "doubts": ["Some of these results are doubtful; see the notes after them."], "log10 of a ceiling on the calculated channels' forward rate per second at 200, 300 and 400 °C": {"ωB97M-V": [4.3, 6.0, 6.5], "PBE0-D3(BJ)": [4.0, 5.9, 6.5], "r²SCAN-D4": [4.0, 5.9, 6.5], "ωB97M(2)": [-1.0, 2.9, 5.4], "CCSD(T)": [1.0, 4.5, 6.1]}, "notes_on_the_results": {"doubts": ["The fastest channel, Mo(CH2CHCHCH2)3 → Mo(CH2CHCHCH2)2 + CH2CHCHCH2, needs a change of spin, so its real rate may be lower by many powers of ten.", "ωB97M-V's energy of Mo(CH2CHCHCH2)3 → Mo(CH2CHCHCH2)2 + CH2CHCHCH2 is 32 kJ/mol below CCSD(T)'s 198 (both electronic), so the main value is unsure.", "The energy of Mo(CH2CHCHCH2)3 → Mo(CH2CHCHCH2)2 + CH2CHCHCH2 by ωB97M(2) lies 47 kJ/mol outside the other functionals' 165 to 169 (all electronic). Either side may be wrong."]}}, "NH3": {"fastest_at_400_°C": "NH3 → NH2 + H", "log10 of a ceiling on the calculated channels' forward rate per second at 200, 300 and 400 °C": {"ωB97M-V": [-38.2, -29.6, -23.6], "PBE0-D3(BJ)": [-36.8, -28.6, -22.7], "r²SCAN-D4": [-36.3, -28.1, -22.3], "ωB97M(2)": [-38.4, -29.8, -23.8], "CCSD(T)": [-37.9, -29.4, -23.5]}}}}, "simulated_growth": {"about": "Simulated every 25 °C. Growth is the metal's atoms a nm² in the last cycle, and counts from 0.15. It's unlimited, as in chemical vapour deposition, if it's over 30 or if a dose of the precursor by itself still deposits over a quarter as much after 200 to 1,900 s of it, on the shared steps, which lack any traps or routes that this cycle's add. That deposit may then still be changing, by tenfold or more. What one reactant deposits otherwise is named at about that share, and etching is a net loss of the metal. Such rates assume an endless supply of gas. Self-limited growth needn't be saturated, since the cycle may clear the residues that stop a reactant by itself. A window is where growth is self-limited, the metal's share of the deposit is within 9 at.% of the film's, the precursor doesn't go on depositing with its residues, and no foreign solid is named. One is named only if it's favoured at the end of every dose (in unlimited growth, of the precursor's), among the elements and the incomplete set of compounds, nearly all binary, that were calculated. The face also has to hold over one atom a nm² of each of its foreign elements, even if only in whole ligands, so a solid may be favoured within a window too. Of several, the one that gains most for each of its atoms is named, though another may be more stable. Wherever growth passed those tests as self-limited, up to five cycles were also run with the precursor's dose 100 times as long, and likewise with that of any co-reactant with Al or Zn. The precursor's part of a deposit is its metal, and that co-reactant's is all the rest. Unless that part was then under 4.5 atoms a nm², or under 7.5 times the usual growth, whole runs followed with the dose 10 and 100 times as long, and one that swings gives its mean. A rise from one length to the next is steep if each usual dose's length adds over 0.15 atoms a nm², and over a quarter of the usual growth. Growth doesn't count as self-limited where that part passes 45 atoms a nm² (80 for the precursor on a metal, with a co-reactant of Si or B, or with one of Al or Zn where the precursor alone deposits under 0.15) with or after a steep rise, even if it then levels off. Where the hundredfold dose gave under 45, but over 13.5 and over 22.5 times the usual growth, a dose 1,000 times as long was run too, which counts only if its own rise is steep. All those runs start from the clean face, which a longer dose can poison sooner, so a rise can be missed. The amounts are given up to 400 °C, and not for the further runs. All four functionals put every checked deposition from a halide, a carbonyl or RuO4 too far uphill, by about half of its enthalpy's mean size, so a lack of growth, or etching, may be false even where they agree.", "doubt": "As the precursor lands, a ligand already lets go of much of its hold on the metal, so its binding includes that, and its first barriers aren't those of the whole molecule. Whether a search finds such a form is partly chance, and can make similar precursors' binding differ by over 2 eV. The precursor's carbon has no sink in the model's main runs, so any that stays shuts the face, and limits the growth by assumption. A lack of deposition by the precursor alone, or a window's upper end, is therefore no sign that it's stable. In the other limit, if its carbon can also become graphite with no barrier, which may be too easy, the precursor alone first goes on depositing at 125 °C in rev-vdW-DF2. Only bare C atoms and chains become graphite, so any other fragments can jam the face, and delay that by over 100 K.", "rev-vdW-DF2": {"outcomes": {"50 °C": "no growth of Mo, with solid MoC favoured", "75 to 125 °C": "no growth of Mo, with solid MoN favoured", "150 to 175 °C": "no growth of Mo, with solid MoC favoured", "200 to 500 °C": "no growth of Mo, with solid C favoured", "525 to 625 °C": "no growth of Mo, with solid MoC favoured", "650 °C": "self-limited growth, with solid MoC favoured"}, "°C": [100, 150, 200, 250, 300, 350, 400], "Mo in a cycle": [0, 0, 0, 0, 0, 0.012, 0.032], "Mo from the precursor alone, with no sink for its carbon": [0.028, 0, 0, 0, 0, 0, 0], "Mo from the precursor alone, if its residues can form solids, and its carbon graphite, with no barrier": [0.13, 3.5, 5.6, 1800, 140000, 130000, 130000], "C left in broken ligands by its first dose": [9.1, 14, 14, 14, 14, 14, 14], "at_400_°C_where_the_cycles_give_no_growth": {"left_on_each_nm2": {"N*": 8.6, "C2*": 6.3, "C*": 0.84, "CN*": 0.4}, "most_limiting_step": "NH3* + N* → NH2* + NH*, in the dose and purge of NH3. Its barrier on the bare face is 0.58 eV. Made ten times faster both ways, it raises the growth a few cycles later from 0.032 to 0.23, the most of 19 tried that pile up no residue. Over the last 20 of 200 more cycles the mean growth is 0.23 with that haste, and 0.032 without."}}, "r²SCAN+rVV10": {"outcomes": {"50 to 200 °C": "no growth of Mo, with solid MoC favoured", "225 to 550 °C": "no growth of Mo, with solid C favoured", "575 to 650 °C": "no growth of Mo, with solid MoC favoured"}, "°C": [100, 150, 200, 250, 300, 350, 400], "Mo in a cycle": [0, 0, 0, 0, 0, 0, 0.017], "Mo from the precursor alone, with no sink for its carbon": [0, 0, 0, 0, 0, 0, 0], "Mo from the precursor alone, if its residues can form solids, and its carbon graphite, with no barrier": [0, 3.4, 3.5, 8.1, 1800, 130000, 130000], "C left in broken ligands by its first dose": [8.7, 11, 14, 14, 14, 14, 14], "at_400_°C_where_the_cycles_give_no_growth": {"left_on_each_nm2": {"N*": 10, "C2*": 4.3, "CN*": 2.7, "C*": 0.31}, "most_limiting_step": "HCN* → HCN(g), in the dose and purge of NH3. Its barrier on the bare face is 3.65 eV. Made ten times faster both ways, it raises the growth a few cycles later from 0.017 to 0.065, the most of 18 tried that pile up no residue. Over the last 20 of 200 more cycles the mean growth is 0.058 with that haste, and 0.017 without."}}, "optB88-vdW": {"outcomes": {"50 to 75 °C": "no growth of Mo, with solid MoC favoured", "100 to 150 °C": "no growth of Mo, with solid MoN favoured", "175 to 525 °C": "no growth of Mo, with solid C favoured", "550 to 575 °C": "self-limited growth, with solid C favoured", "600 to 650 °C": "self-limited growth, with solid MoC favoured"}, "°C": [100, 150, 200, 250, 300, 350, 400], "Mo in a cycle": [0, 0, 0, 0, 0, 0.022, 0.057], "Mo from the precursor alone, with no sink for its carbon": [0, 0, 0, 0, 0, 0, 0], "Mo from the precursor alone, if its residues can form solids, and its carbon graphite, with no barrier": [2.7, 3.7, 780, 15000, 120000, 130000, 130000], "C left in broken ligands by its first dose": [14, 14, 14, 14, 14, 14, 14], "at_400_°C_where_the_cycles_give_no_growth": {"left_on_each_nm2": {"N*": 8.1, "C2*": 6.2, "C*": 1.2, "CN*": 0.19}, "most_limiting_step": "NH3* + N* → NH2* + NH*, in the dose and purge of NH3. Its barrier on the bare face is 0.60 eV. Made ten times faster both ways, it raises the growth a few cycles later from 0.057 to 0.39, the most of 21 tried that pile up no residue. Over the last 20 of 200 more cycles the mean growth is 0.39 with that haste, and 0.057 without."}}, "RPBE": {"outcomes": {"50 to 125 °C": "no growth of Mo, with solid Mo2C favoured", "150 to 650 °C": "no growth of Mo, with solid C favoured"}, "°C": [100, 150, 200, 250, 300, 350, 400], "Mo in a cycle": [0, 0, 0, 0, 0, 0, 0], "Mo from the precursor alone, with no sink for its carbon": [0, 0, 0, 0, 0, 0, 0], "Mo from the precursor alone, if its residues can form solids, and its carbon graphite, with no barrier": [4.9, 120, 2100, 20000, 110000, 130000, 130000], "C left in broken ligands by its first dose": [12, 12, 12, 12, 12, 12, 12], "at_400_°C_where_the_cycles_give_no_growth": {"left_on_each_nm2": {"N*": 7.8, "C2*": 5.7, "C*": 0.98}, "most_limiting_step": "NH3* + N* → NH2* + NH*, in the dose and purge of NH3. Its barrier on the bare face is 0.70 eV. Made ten times faster both ways, it raises the growth a few cycles later from 0.00057 to 0.0034, the most of 20 tried that pile up no residue. Over the last 20 of 200 more cycles the mean growth is 0.0037 with that haste, and 0.00057 without."}}, "rev-vdW-DF2, if every adsorbate crowds every other": {"50 to 100 °C": "no growth of Mo, with solid MoC favoured", "125 to 650 °C": "no growth of Mo, with solid C favoured"}}, "one_simulated_cycle": {"about": "Cycle 4 of rev-vdW-DF2's simulation at 650 °C, on each nm². Only the largest amounts are given.", "doses": [{"dose": "Mo(CH2CHCHCH2)3", "gases_given_off_less_taken_up": {"H2(g)": 1.3, "Mo(CH2CHCHCH2)3(g)": -0.17, "N2(g)": 0.15, "CH2CHCHCH2(g)": 0.078}, "left_after_its_purge": {"N*": 6.4, "C2*": 6.3, "C*": 1.7}}, {"dose": "NH3", "gases_given_off_less_taken_up": {"H2(g)": 790, "NH3(g)": -530, "N2(g)": 260, "HCN(g)": 1.8}, "left_after_its_purge": {"N*": 6.7, "C2*": 5.0, "C*": 2.5}}]}, "simulated_window_up_to_400_°C": {"rev-vdW-DF2": "none", "r²SCAN+rVV10": "none", "optB88-vdW": "none", "RPBE": "none", "agreement": "No functional has one.", "rev-vdW-DF2, if every adsorbate crowds every other": "none"}}